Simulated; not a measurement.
{"formula": "GaAl7N8", "space_group": "Cm", "property": "a dopant's or impurity's charge states, levels and formation energy", "of": {"defect": "interstitial Ar"}, "series": ["Guests between the atoms in GaAl7N8 (Cm)", "Ar between the atoms in different crystals"], "results": {"r²SCAN": {"method": {"name": "r²SCAN supercell at one k-point, searched from several starting structures in PBEsol, corrected for its size, and set against HSE06's band edges, with the energies of the states that are stable or nearly so from a larger supercell of 128 atoms", "program": "VASP 6.6.1 for the supercells and the alignment of the band edges, and our DFT code for the host's permittivities, gap in HSE06 and competing phases, with our own scripts for the search, the relaxations and the size correction", "known_error": "As it's run here, against 10 measured levels of interstitials (all in Si or Ge), this method was 0.08 eV off on average, or 7% of the gap (18% at worst), where guessing mid-gap is 27% off. Any that it didn't find in the gap (2) count as at its edge. That passed our mark. The tests of the method as it's run here weren't blind: the calculation, and our rules for which values count, were refined after results on those cases had been seen, though nothing was fitted to them. Formation energies were checked only for 8 interstitial 3d metals in Si, and were 0.43 eV (16%) from measured ones on average, and mostly too low.", "formation_energies": "They are VASP's, all lowered by 0.01 eV, which is our DFT code's difference from it on single points at a charge of 0, each with its own elements. That is because VASP's PAW files here are lighter."}, "values": {"host_band_gap_in_HSE06_eV": 5.23, "stable_charges": [3, 2, 1, 0], "further_charges_may_be_stable": true, "transition_levels": [{"charges": "+3/+2", "above_valence_band_eV": 1.05, "below_conduction_band_eV": 4.18}, {"charges": "+2/+1", "above_valence_band_eV": 1.37, "below_conduction_band_eV": 3.86}, {"charges": "+1/0", "above_valence_band_eV": 1.84, "below_conduction_band_eV": 3.39}], "formation_energy_with_fermi_level_at_valence_band_top_eV": {"+3": 6.31, "+2": 7.36, "+1": 8.73, "0": 10.57, "-1": 16.42, "-2": 21.32}, "formation_energy_with_fermi_level_in_mid_gap_eV": 10.57, "growth_for_these_energies": {"favours_the_defect": "most", "chemical_potentials_from_elements_at_0_K_eV": {"Ar": 0.0}, "in_equilibrium_with": ["elemental Ar"]}, "unpaired_electrons": {"+3": 1, "+2": 0, "+1": 1, "0": 0}, "capture_of_a_carrier": {"charge_before": 1, "captures": "electron", "zero_phonon_line_eV": 3.39, "relaxation_energy_eV": 1.13, "mean_phonon_energy_meV": 80, "huang_rhys_factor": 14.0, "classical_barrier_to_nonradiative_capture_eV": 1.14, "emission_peak_if_radiative_eV": 2.27, "emission_width_at_300_K_eV": 0.74}}, "bader_charges": {"method": "Bader's partition of r²SCAN's density in our DFT code, on VASP's structures and spins, in units of e. They are usually much smaller than formal charges.", "by_the_cell's_charge": {"+4": {"guest": -0.12, "nearest_neighbours": [{"element": "Ga", "count": 1, "mean_charge": 1.63, "in_the_perfect_crystal": 1.65}, {"element": "Al", "count": 3, "mean_charge": 2.49, "in_the_perfect_crystal": 2.5}, {"element": "N", "count": 1, "mean_charge": -0.91, "in_the_perfect_crystal": -2.29}]}, "+3": {"guest": -0.14, "nearest_neighbours": [{"element": "Ga", "count": 1, "mean_charge": 1.65, "in_the_perfect_crystal": 1.65}, {"element": "Al", "count": 3, "mean_charge": 2.48, "in_the_perfect_crystal": 2.5}, {"element": "N", "count": 1, "mean_charge": -1.1, "in_the_perfect_crystal": -2.3}]}, "+2": {"guest": -0.15, "nearest_neighbours": [{"element": "Ga", "count": 1, "mean_charge": 1.62, "in_the_perfect_crystal": 1.65}, {"element": "Al", "count": 2, "mean_charge": 2.5, "in_the_perfect_crystal": 2.5}, {"element": "N", "count": 3, "mean_charge": -2.14, "in_the_perfect_crystal": -2.43}]}, "+1": {"guest": -0.12, "nearest_neighbours": [{"element": "Al", "count": 1, "mean_charge": 2.51, "in_the_perfect_crystal": 2.5}, {"element": "N", "count": 1, "mean_charge": -1.75, "in_the_perfect_crystal": -2.29}]}, "0": {"guest": -0.19, "nearest_neighbours": [{"element": "Al", "count": 1, "mean_charge": 2.51, "in_the_perfect_crystal": 2.5}, {"element": "N", "count": 1, "mean_charge": -2.21, "in_the_perfect_crystal": -2.29}]}}}, "second_code": {"method": "Our DFT code repeated the stable states in r²SCAN as single points on VASP's structures and spins, with its own PAW files and its own energies of the elements. It then searched each for a lower electronic state, with the spin free and the atoms held. The structures, the band edges, any change in a larger supercell and any hydrogen-like estimate are taken from the first calculation, so those aren't checked.", "levels_above_valence_band": {"(+3/+2)": {"VASP_eV": 1.05, "dft_eV": 1.1, "difference_as_percent_of_the_gap": 0.8}, "(+2/+1)": {"VASP_eV": 1.37, "dft_eV": 1.42, "difference_as_percent_of_the_gap": 0.9}, "(+1/0)": {"VASP_eV": 1.84, "dft_eV": 1.82, "difference_as_percent_of_the_gap": -0.3}}, "formation_energy_from_the_elements_in_mid_gap": {"VASP_eV": 10.57, "dft_eV": 10.57, "difference_as_percent": -0.1}, "search_by_charge": {"+4": "It found no state more than 0.05 eV lower.", "+3": "It found no state more than 0.05 eV lower.", "+2": "It found no state more than 0.05 eV lower.", "+1": "It found no state more than 0.05 eV lower.", "0": "It found no state more than 0.05 eV lower."}}, "g0w0": {"method": "Our DFT code ran G₀W₀ from r²SCAN, without spin–orbit coupling, on the host's own cell, with a k-mesh of 3×3×3, and on the defect's closed shells, with the supercell's 64 sites and one k-point. A closed shell's quasiparticle gives the level with the atoms held, and our own code corrects that for the cell's size, taking its charge as a point. VASP's energy of the relaxation that follows is added where an electron leaves, and subtracted where one arrives. A level that takes several electrons at once is the mean of its steps. These levels weren't converged in the cell's size or checked against measurements, and a d or f level can depend strongly on the functional from which G₀W₀ starts.", "host's_gap_eV": 5.96, "levels": {"(+3/+2)": {"r²SCAN's_level_as_percent_of_HSE06's_gap": 20, "G₀W₀'s_level_above_its_valence_band_eV": 0.84, "as_percent_of_its_gap": 14, "steps": [{"from_charge": 2, "to_charge": 3, "G₀W₀'s_level_with_the_atoms_held_eV": -0.75, "r²SCAN's_relaxation_energy_in_the_first_supercell_eV": 1.44, "change_in_a_larger_supercell_eV": 0.14}]}, "(+2/+1)": {"r²SCAN's_level_as_percent_of_HSE06's_gap": 26, "G₀W₀'s_level_above_its_valence_band_eV": 1.73, "as_percent_of_its_gap": 29, "steps": [{"from_charge": 2, "to_charge": 1, "G₀W₀'s_level_with_the_atoms_held_eV": 4.7, "r²SCAN's_relaxation_energy_in_the_first_supercell_eV": 3.31, "change_in_a_larger_supercell_eV": 0.35}]}, "(+1/0)": {"r²SCAN's_level_as_percent_of_HSE06's_gap": 35, "G₀W₀'s_level_above_its_valence_band_eV": 1.77, "as_percent_of_its_gap": 30, "steps": [{"from_charge": 0, "to_charge": 1, "G₀W₀'s_level_with_the_atoms_held_eV": 0.65, "r²SCAN's_relaxation_energy_in_the_first_supercell_eV": 0.72, "change_in_a_larger_supercell_eV": 0.41}]}}}}, "HSE06": {"method": {"name": "HSE06 supercell at one k-point, with the atoms relaxed from where r²SCAN left them after a search in PBEsol, and corrected for its size, with r²SCAN's changes of energy in a larger supercell of 128 atoms", "program": "Our DFT code, after the semilocal runs in VASP 6.6.1, with our own scripts for the search, the relaxations and the size correction", "known_error": "As it's run here, against 9 measured levels of interstitials (all in Si or Ge), this method was 0.13 eV off on average, or 12% of the gap (28% at worst), where guessing mid-gap is 26% off. Any that it didn't find in the gap (2) count as at its edge. That missed our pass mark, since it lacked over a fifth of the levels. It gave no value for 1 more. The tests of the method as it's run here weren't blind: the calculation, and our rules for which values count, were refined after results on those cases had been seen, though nothing was fitted to them."}, "values": {"host_band_gap_eV": 5.23, "stable_charges": [3, 2, 1, 0], "further_charges_may_be_stable": true, "transition_levels": [{"charges": "+3/+2", "above_valence_band_eV": 1.05, "below_conduction_band_eV": 4.18}, {"charges": "+2/+1", "above_valence_band_eV": 1.53, "below_conduction_band_eV": 3.7}, {"charges": "+1/0", "above_valence_band_eV": 1.63, "below_conduction_band_eV": 3.6}], "capture_of_a_carrier": {"charge_before": 1, "captures": "electron", "zero_phonon_line_eV": 3.6, "relaxation_energy_eV": 1.25, "mean_phonon_energy_meV": 80, "huang_rhys_factor": 15.6, "classical_barrier_to_nonradiative_capture_eV": 1.1, "emission_peak_if_radiative_eV": 2.35, "emission_width_at_300_K_eV": 0.78}}}, "DD-RSH-CAM": {"method": {"name": "DD-RSH-CAM supercell at one k-point, with the atoms relaxed from where r²SCAN left them after a search in PBEsol, and corrected for its size, with r²SCAN's changes of energy in a larger supercell of 128 atoms", "program": "Our DFT code, after the semilocal runs in VASP 6.6.1, with our own scripts for the search, the relaxations and the size correction", "known_error": "As it's run here, against 9 measured levels of interstitials (all in Si or Ge), this method was 0.23 eV off on average, or 20% of the gap (54% at worst), and mostly too high, where guessing mid-gap is 26% off. Any that it didn't find in the gap (2) count as at its edge. That missed our pass mark, since it lacked over a fifth of the levels. It gave no value for 1 more. The tests of the method as it's run here weren't blind: the calculation, and our rules for which values count, were refined after results on those cases had been seen, though nothing was fitted to them."}, "values": {"host_band_gap_eV": 5.99, "stable_charges": [3, 2, 1, 0, -2], "further_charges_may_be_stable": true, "transition_levels": [{"charges": "+3/+2", "above_valence_band_eV": 1.82, "below_conduction_band_eV": 4.17}, {"charges": "+2/+1", "above_valence_band_eV": 2.05, "below_conduction_band_eV": 3.94}, {"charges": "+1/0", "above_valence_band_eV": 2.25, "below_conduction_band_eV": 3.74}, {"charges": "0/-2", "above_valence_band_eV": 5.91, "below_conduction_band_eV": 0.08}], "capture_of_a_carrier": {"charge_before": 1, "captures": "electron", "zero_phonon_line_eV": 3.74, "relaxation_energy_eV": 1.37, "mean_phonon_energy_meV": 80, "huang_rhys_factor": 17.1, "classical_barrier_to_nonradiative_capture_eV": 1.02, "emission_peak_if_radiative_eV": 2.37, "emission_width_at_300_K_eV": 0.82}}}}, "agreement": "The functionals r²SCAN, HSE06 and DD-RSH-CAM agree that this defect can turn positive (a donor level), but not on whether it can also turn negative (an acceptor level): in r²SCAN and HSE06 it is stable at a charge of +3, +2, +1 and 0; in DD-RSH-CAM at +3, +2, +1, 0 and −2. A level counts here however deep it is, and needn't dope the crystal. Further charges may be stable in each. Of the levels that can be compared, (+3/+2) differs most: r²SCAN, HSE06 and DD-RSH-CAM put it 20%, 20% and 30% of the way up their gaps, and differ by 10% of the gap. These results aren't independent: the hybrids start from r²SCAN's structures and spins, or from each other's, and try no other charge, and r²SCAN takes HSE06's band edges.", "formation_energy_from_the_elements_in_mid_gap": {"about": "The guest comes from its element at 0 K, and any atom that it replaces returns to its own, so no compound limits their chemical potentials. The Fermi level is in the middle of HSE06's gap, and each method has its own lowest charge there. The elements have r²SCAN's structures and magnetic orders in each method, but for weak moments and moves worth under 0.05 eV, and any change that r²SCAN found in a larger supercell is added in each. Unless it's noted otherwise, the r²SCAN and rev-vdW-DF2 values are VASP's, shifted by our DFT code's difference from it on single points in r²SCAN. The HSE06 value comes from the same code and supercells as its levels, with no dispersion forces. The rev-vdW-DF2 value comes from single points in VASP on r²SCAN's structures and spins, at each charge within 0.5 eV of the lowest in r²SCAN. HSE06's and rev-vdW-DF2's formation energies haven't been checked against measurements.", "r²SCAN": {"program": "VASP, shifted towards our DFT code", "charge": 0, "energy_eV": 10.57}, "HSE06": {"program": "our DFT code", "charge": 0, "energy_eV": 10.53, "by_charge_with_fermi_level_at_valence_band_top_eV": {"+3": 6.33, "+2": 7.37, "+1": 8.9, "0": 10.53}}, "rev-vdW-DF2": {"program": "VASP, shifted towards our DFT code", "charge": 0, "energy_eV": 10.21}, "agreement": {"on_the_sign": "they agree", "spread_eV": 0.36, "spread_as_percent_of_the_mean_size": 3}}, "explaining_quantities": {"about": "These are for the first supercell, and the charges that came out stable, except those whose energy is only an estimate. Each functional relaxes from the last one's structure, and stops once it's predicted to gain under 8 meV more (16 in r²SCAN, after its first step), so distances may be a few hundredths of an Å off its own minimum, or still the last one's. One k-point can split bonds that should be equal, by as much as 6% for a soft centre in a narrow gap, and so a splitting of that size doesn't show a real distortion. A guest's move off its site may be false too. Orbitals are Kohn–Sham ones at the supercell's one k-point, which misses the band edges, and count from that functional's own valence-band top with no correction for the cell's charge, so they aren't transition levels. The nearest atoms needn't all be bonded.", "host_band_edges_on_r²SCAN's_structure_with_the_mean_potentials_aligned": {"r²SCAN": {"valence_band_top_eV": 0.0, "conduction_band_bottom_eV": 4.48}, "HSE06": {"valence_band_top_eV": -0.63, "conduction_band_bottom_eV": 4.59}}, "host_static_permittivity_in_r²SCAN_principal_values": [8.0, 8.0, 9.3], "r²SCAN": {"moments_and_shares": "within VASP's atomic spheres", "by_charge": {"+4": {"is_settled": false, "nearest_atoms_Å": {"Al": [2.39, 2.41, 2.73], "Ga": [2.54], "N": [2.64]}, "largest_move_of_a_host_atom_Å": 2.64, "the_cell's_moment_μB": 2, "moment_on_the_guest_μB": 0.01, "highest_filled_orbital": {"eV": 0.03, "percent_on_the_guest": 1}, "lowest_empty_orbital": {"eV": 1.69, "percent_on_the_guest": 0}}, "+3": {"nearest_atoms_Å": {"Al": [2.42, 2.42, 2.65], "Ga": [2.49], "N": [2.62, 2.96, 2.96]}, "largest_move_of_a_host_atom_Å": 2.29, "the_cell's_moment_μB": 1, "moment_on_the_guest_μB": 0.0, "highest_filled_orbital": {"eV": 0.23, "percent_on_the_guest": 2}, "lowest_empty_orbital": {"eV": 2.13, "percent_on_the_guest": 0}}, "+2": {"nearest_atoms_Å": {"Al": [2.24, 2.4], "N": [2.3, 2.62, 2.63], "Ga": [2.49]}, "largest_move_of_a_host_atom_Å": 1.53, "the_cell's_moment_μB": 0, "highest_filled_orbital": {"eV": 0.13, "percent_on_the_guest": 1}, "lowest_empty_orbital": {"eV": 4.0, "percent_on_the_guest": 8}}, "+1": {"nearest_atoms_Å": {"N": [2.08, 2.54, 2.55], "Al": [2.1, 2.58]}, "largest_move_of_a_host_atom_Å": 1.13, "the_cell's_moment_μB": 1, "moment_on_the_guest_μB": 0.11, "highest_filled_orbital": {"eV": 0.12, "percent_on_the_guest": 12}, "lowest_empty_orbital": {"eV": 1.62, "percent_on_the_guest": 15}}, "0": {"nearest_atoms_Å": {"Al": [2.07], "N": [2.21, 2.58, 2.6]}, "largest_move_of_a_host_atom_Å": 1.22, "the_cell's_moment_μB": 0, "highest_filled_orbital": {"eV": 0.73, "percent_on_the_guest": 11}, "lowest_empty_orbital": {"eV": 5.2, "percent_on_the_guest": 1}}}}, "HSE06": {"moments_and_shares": "Hirshfeld's and Voronoi's, in our DFT code", "by_charge": {"+4": {"is_settled": false, "nearest_atoms_Å": {"Al": [2.4, 2.42, 2.71], "Ga": [2.54], "N": [2.65, 3.0, 3.0]}, "largest_move_of_a_host_atom_Å": 2.67, "the_cell's_moment_μB": 2, "moment_on_the_guest_μB": 0.02, "highest_filled_orbital": {"eV": 0.09, "percent_on_the_guest": 2}, "lowest_empty_orbital": {"eV": 2.9, "percent_on_the_guest": 0}}, "+3": {"nearest_atoms_Å": {"Al": [2.43, 2.43, 2.65], "Ga": [2.49], "N": [2.62, 2.97, 2.97, 3.03, 3.03]}, "largest_move_of_a_host_atom_Å": 2.3, "the_cell's_moment_μB": 1, "moment_on_the_guest_μB": 0.0, "highest_filled_orbital": {"eV": 0.2, "percent_on_the_guest": 2}, "lowest_empty_orbital": {"eV": 3.17, "percent_on_the_guest": 1}}, "+2": {"nearest_atoms_Å": {"Al": [2.26, 2.4, 2.8], "N": [2.31, 2.64, 2.66], "Ga": [2.49]}, "largest_move_of_a_host_atom_Å": 1.59, "the_cell's_moment_μB": 0, "highest_filled_orbital": {"eV": 0.31, "percent_on_the_guest": 1}, "lowest_empty_orbital": {"eV": 5.2, "percent_on_the_guest": 9}}, "+1": {"nearest_atoms_Å": {"N": [2.06, 2.55, 2.55], "Al": [2.1]}, "largest_move_of_a_host_atom_Å": 1.13, "the_cell's_moment_μB": 1, "moment_on_the_guest_μB": 0.12, "highest_filled_orbital": {"eV": 0.07, "percent_on_the_guest": 7}, "lowest_empty_orbital": {"eV": 2.58, "percent_on_the_guest": 12}}, "0": {"nearest_atoms_Å": {"Al": [2.07], "N": [2.21, 2.59, 2.59]}, "largest_move_of_a_host_atom_Å": 1.22, "the_cell's_moment_μB": 0, "highest_filled_orbital": {"eV": 0.63, "percent_on_the_guest": 8}, "lowest_empty_orbital": {"eV": 5.98, "percent_on_the_guest": 1}}}}, "DD-RSH-CAM": {"moments_and_shares": "Hirshfeld's and Voronoi's, in our DFT code", "by_charge": {"+4": {"is_settled": false, "nearest_atoms_Å": {"Al": [2.41, 2.42, 2.71], "Ga": [2.53], "N": [2.66, 3.0]}, "largest_move_of_a_host_atom_Å": 2.69, "the_cell's_moment_μB": 2, "moment_on_the_guest_μB": 0.02, "highest_filled_orbital": {"eV": -0.08, "percent_on_the_guest": 1}, "lowest_empty_orbital": {"eV": 4.15, "percent_on_the_guest": 0}}, "+3": {"nearest_atoms_Å": {"Al": [2.43, 2.43, 2.66], "Ga": [2.5], "N": [2.62, 2.97, 2.97, 3.03, 3.03]}, "largest_move_of_a_host_atom_Å": 2.3, "the_cell's_moment_μB": 1, "moment_on_the_guest_μB": 0.0, "highest_filled_orbital": {"eV": 0.18, "percent_on_the_guest": 2}, "lowest_empty_orbital": {"eV": 4.42, "percent_on_the_guest": 1}}, "+2": {"nearest_atoms_Å": {"Al": [2.28, 2.4, 2.8], "N": [2.32, 2.65, 2.67, 2.83], "Ga": [2.48]}, "largest_move_of_a_host_atom_Å": 1.6, "the_cell's_moment_μB": 0, "highest_filled_orbital": {"eV": 0.37, "percent_on_the_guest": 1}, "lowest_empty_orbital": {"eV": 6.22, "percent_on_the_guest": 9}}, "+1": {"nearest_atoms_Å": {"N": [2.05, 2.55, 2.54], "Al": [2.09]}, "largest_move_of_a_host_atom_Å": 1.13, "the_cell's_moment_μB": 1, "moment_on_the_guest_μB": 0.12, "highest_filled_orbital": {"eV": -0.01, "percent_on_the_guest": 6}, "lowest_empty_orbital": {"eV": 3.91, "percent_on_the_guest": 12}}, "0": {"nearest_atoms_Å": {"Al": [2.07], "N": [2.21, 2.58, 2.59]}, "largest_move_of_a_host_atom_Å": 1.22, "the_cell's_moment_μB": 0, "highest_filled_orbital": {"eV": 0.58, "percent_on_the_guest": 8}, "lowest_empty_orbital": {"eV": 6.84, "percent_on_the_guest": 1}}, "-2": {"nearest_atoms_Å": {"Al": [2.22, 2.47], "N": [2.4, 2.66, 2.72, 2.75]}, "largest_move_of_a_host_atom_Å": 1.49, "the_cell's_moment_μB": 0, "highest_filled_orbital": {"eV": 2.73, "percent_on_the_guest": 3}, "lowest_empty_orbital": {"eV": 6.85, "percent_on_the_guest": 1}}}}}, "structure": {"host": {"relaxed_in": "r²SCAN", "relaxed_by": "our DFT code", "cell": {"a": 10.019, "b": 6.231, "c": 7.364, "beta": 132.87}, "sites": [["Ga", "2a", 0, 0, 0], ["Al", "2a", 0.0854, 0, 0.6667], ["Al", "2a", 0.5012, 0, 0.0005], ["Al", "2a", 0.5827, 0, 0.666], ["Al", "4b", 0.2511, 0.2502, 0.5008], ["Al", "4b", 0.3348, 0.2494, 0.1681], ["N", "2a", 0.3109, 0, 0.0007], ["N", "2a", 0.3929, 0, 0.6667], ["N", "2a", 0.8052, 0, 1], ["N", "2a", 0.8928, 0, 0.6602], ["N", "4b", 0.0613, 0.2506, 0.5008], ["N", "4b", 0.1471, 0.2548, 0.1709]], "starting_structure": "an ordered model of a disordered alloy, made by putting other elements into a structure from the Materials Project or the Crystallography Open Database and relaxing it with the learned potential PET-OMat"}, "defect_in_r²SCAN": {"supercell_vectors_Å": [[-5.009, -6.231, -5.396], [5.009, -6.231, 5.396], [-5.01, -6.231, 5.398]], "the_16_nearest_atoms_from_the_guest_by_charge_Å": {"+4, not settled": [["Al", -0.86, 1.87, -1.21], ["Al", -0.87, -0.09, 2.25], ["Ga", -0.87, -2.06, -1.19], ["N", 1.99, -1.68, -0.41], ["Al", 2.73, 0.01, 0.07], ["N", -0.06, 2.99, -0.05], ["N", 2.43, 1.46, -0.97], ["N", -0.06, 1.48, 2.63], ["N", -2.62, 1.44, -0.94], ["N", 2.53, -0.08, 1.86], ["N", -0.08, -1.67, 2.67], ["N", -0.08, 1.47, -2.79], ["N", -2.65, -0.09, 1.79], ["Al", -3.21, -0.08, 0.0], ["N", -0.06, -1.67, -2.82], ["N", -0.17, -3.3, 0.0]], "+3": [["Al", -1.0, -1.97, 0.99], ["Al", -1.0, 1.97, 0.99], ["Ga", 2.48, 0.0, -0.2], ["N", -2.28, 0.01, -1.29], ["Al", -0.88, 0.0, -2.5], ["N", 2.37, -1.6, 0.76], ["N", 2.37, 1.61, 0.76], ["N", -0.2, -1.58, 2.57], ["N", -0.2, 1.59, 2.57], ["N", -0.22, -3.1, -0.18], ["N", -0.22, 3.11, -0.18], ["N", 2.4, 0.0, -2.08], ["N", -2.77, -1.59, 0.86], ["N", -2.76, 1.6, 0.86], ["N", -0.16, -1.59, -2.94], ["N", -0.16, 1.59, -2.95]], "+2": [["Al", 2.22, -0.28, -0.17], ["N", -2.09, -0.8, -0.52], ["Al", -1.61, 1.29, -1.22], ["Ga", -1.63, -0.38, 1.84], ["N", 1.98, -0.3, 1.69], ["N", 1.98, 1.32, -1.12], ["N", -0.77, 2.71, -0.23], ["Al", -1.29, -2.17, -1.27], ["N", -0.72, 1.21, 2.51], ["N", 1.91, -1.87, -1.1], ["Al", 1.19, 2.78, -0.22], ["Al", 1.22, 1.23, 2.53], ["N", -0.7, 1.19, -2.83], ["N", -0.7, -1.88, 2.52], ["Al", 1.23, 1.25, -2.85], ["Al", 1.24, -1.82, 2.52]], "+1": [["N", -2.06, -0.23, -0.17], ["Al", 2.09, -0.17, -0.11], ["N", 1.81, -0.19, 1.78], ["N", 1.8, 1.45, -1.07], ["Al", -1.84, 1.44, -1.09], ["Ga", -1.86, -0.2, 1.82], ["N", 1.75, -1.78, -1.05], ["Al", -1.8, -1.84, -1.09], ["N", -0.99, 2.85, -0.15], ["Al", 0.97, 2.89, -0.16], ["N", -0.96, 1.34, 2.58], ["Al", 1.0, 1.33, 2.59], ["N", -0.96, 1.32, -2.74], ["N", -0.95, -1.73, 2.58], ["Al", 1.0, -1.7, 2.58], ["Al", 0.98, 1.38, -2.78]], "0": [["Al", 2.07, -0.02, 0.02], ["N", -2.21, -0.03, 0.01], ["N", 1.78, 1.61, -0.94], ["N", 1.77, -1.65, -0.94], ["N", 1.78, -0.03, 1.91], ["Al", -1.91, 1.56, -0.91], ["Al", -1.91, -1.62, -0.91], ["Ga", -1.9, -0.02, 1.89], ["N", -1.01, 1.48, -2.58], ["N", -1.01, -1.53, -2.58], ["Al", 0.93, 3.03, -0.02], ["N", -1.03, 3.0, -0.02], ["Al", 0.94, 1.53, -2.63], ["Al", 0.93, -3.07, -0.02], ["Al", 0.93, -1.58, -2.63], ["N", -1.03, -3.05, -0.02]]}}}, "notes": {"on all the methods": ["Charges from +4 to −2 were calculated, in a supercell of 64 atoms whose images lie 9.6 Å apart. There, at one mean-value k-point, away from Γ, VASP relaxed 267 defect structures with PBEsol, and then, with r²SCAN, the best at each charge that the defect held. A relaxation stops, often at its first step in the second functional, once it is predicted to gain under 4 meV more in the first or 8 meV in the second (16 after its first step), and that gain is counted. One that runs out of steps may have up to 50 meV left. The size correction (after Kumagai and Oba) uses a static permittivity of 8.0 to 9.3 by axis. Of the structures in PBEsol, 168 began from random places, at charges of +4, +3, +2, +1, 0, −1 and −2, and 38 of these came to no usable end. An earlier best structure at each such charge was also relaxed further in PBEsol, towards a tolerance of 0.2 meV. Where PBEsol left other forms near the best there, the lowest few were relaxed in r²SCAN too. Last, four in PBEsol began from the best structure of a nearby charge. That stage, with its finds carried to nearby charges, lowered the first supercell's own state by 0.06 eV at +3, 0.10 eV at 0, 0.50 eV at −1 and 0.46 eV at −2. Since the first supercell's size can decide between close structures, 14 more of them, at charges of +4, +3, +1, 0, −1 and −2, were relaxed in r²SCAN in a larger one too. For the charge −2 such a structure lies 0.41 eV (8% of HSE06's gap) below the earlier choice there, and 0.55 eV above it in the first supercell. It takes that one's place in both cells. A structure that was replaced didn't go on to the hybrids, in which it could be the lower.", "Only its likeliest places and some random ones were calculated, so a lower one may have been missed.", "A guest that takes a host atom's site, and leaves that atom between the others, can count as this defect too, but the search often misses such forms. The values aren't compared with those of the two as separate defects, which may cost less.", "At a charge of +4 and +3 it has in effect taken one N's site in the first supercell, so the atom without a site is the host's.", "At a charge of 0, −1 and −2 the larger supercell changed the energy by far more than is usual, so the two cells may have relaxed to different structures, and the energies and levels there are less sure.", "Only the nearest neighbours are listed, so longer bonds may be left out.", "Every value leaves out spin–orbit coupling, which in r²SCAN hardly changes the host's gap.", "The host was relaxed with its symmetry kept. On a coarser k-mesh that both codes took, VASP's gap with the supercell's PAW files differs from our DFT code's in HSE06 by −0.008 eV (−0.2%), and in DD-RSH-CAM by −0.045 eV (−0.7%). The conduction-band bottom is set by our DFT code's gap, so depths below it from VASP's cells would change by as much against VASP's own.", "DD-RSH-CAM's share of exact exchange comes from the electronic permittivity in r²SCAN, and wasn't made self-consistent. Fitted to the screening in the random-phase approximation on r²SCAN's bands, its inverse range is 1.44 Å⁻¹.", "The search can still miss a lower structure. In 91 settled defects of a random sample, twelve further random starting structures at each charge that they held lowered the least energy at some Fermi level by over 0.1 eV in 11, in r²SCAN's first supercell. The median of those falls was 0.4 eV (17% of the gap), and the largest 1.9 eV. Counting unstable charges too, 27 of 424 states fell by over 0.1 eV. This record's search had one more round than was tested there, and how often that still misses a structure wasn't measured.", "At a charge of +3, 0 and −2, the search's last stage replaced its earlier state, for a gain of under 0.5 eV. That earlier state could still be the lower in a larger supercell or a hybrid.", "To scale any error here, 0.1 eV is 1.9% of this crystal's gap in HSE06. The tests and other runs of ours that the methods' notes cite mostly used earlier builds of the programs."], "on r²SCAN": ["Where this defect is positive, the Ar atom itself probably stays neutral, and the carriers lie mostly on the host's atoms, so those levels aren't Ar's own. It wasn't tested whether the same distortion would hold them without the Ar, and no barrier to it was calculated.", "Aligned by the mean electrostatic potential, HSE06's valence-band top lies 0.63 eV below r²SCAN's, and its conduction-band bottom 0.11 eV above r²SCAN's, whose gap is 4.48 eV with the supercell's settings. Unless it is said below, a deep level stays put while those edges move, so its depth changes by that edge's shift.", "With r²SCAN, VASP also relaxed the states that are stable or nearly so in a larger supercell, of 128 atoms whose images lie 11.8 Å apart, and corrected them likewise. That changed their energies by −0.21 eV at +4, −0.15 eV at +3, −0.01 eV at +2, +0.34 eV at +1, +0.75 eV at 0, +1.37 eV at −1 and +0.69 eV at −2. The results include those changes, while the structures are the first cell's. Any other charge takes the change of the nearest one that was repeated, or of that one's earlier structure where the larger cell chose another. Counting from the valence-band top, and with the structures that the larger cell chose, the first cell alone gave (+4/+3) at 0.15 eV; (+3/+2) at 0.91 eV; (+2/+1) at 1.02 eV; (+1/0) at 1.43 eV; (0/−1) at 5.23 eV. Not all of that is settled. A still larger cell might move (+3/+2), (+2/+1), (+1/0) and the formation energy by up to as much again, either way.", "No negative state was found to be stable in the gap (though the crossing (0/−2) lies only 0.15 eV inside the conduction band).", "At a charge of 0, it has 1 Al at 2.07 Å and 1 N at 2.21 Å, and one N atom has moved 1.2 Å away from it. At a charge of +1, with one unpaired electron and 58% of the atoms' spin on one N, it has 1 N at 2.08 Å and 1 Al at 2.10 Å, and one Al atom has moved 1.1 Å away from it. At a charge of +2, it has 2 Al at 2.24 to 2.40 Å, 3 N at 2.30 to 2.63 Å and 1 Ga at 2.49 Å, and one N atom has moved 1.5 Å away from it, and two N have formed a bond of 1.65 Å. At a charge of +3, with one unpaired electron and 62% of the atoms' spin on one N, it has 3 Al at 2.42 to 2.65 Å, 1 Ga at 2.49 Å and 1 N at 2.62 Å, and one N atom has moved 2.3 Å away from it, and two N have formed a bond of 1.40 Å. At a charge of +4, with two unpaired electrons and 82% of the atoms' spin on two N, it has 3 Al at 2.39 to 2.73 Å, 1 Ga at 2.54 Å and 1 N at 2.64 Å, and one N atom has moved 2.6 Å away from it, and two N have formed a bond of 1.31 Å.", "At a charge of −2 it or the atoms near it can rearrange, but the best such structure that was found misses being stable by 0.29 eV where it comes nearest: it has 2 Al at 2.20 to 2.48 Å and 2 N at 2.41 to 2.66 Å, and one Al atom has moved 1.5 Å away from it.", "At a charge of +1 the defect can capture an electron from the conduction-band bottom, which frees 3.39 eV. The atoms then move, by 1.9 amu^½ Å in mass-weighted distance, and give 1.13 eV to phonons, so the emission peaks at 2.27 eV. That relaxation includes its change of +0.07 eV from the first supercell to the larger one in r²SCAN, since that cell changed the two charges' energies unequally. Of the first supercell's 1.06 eV, 0.24 eV is the correction for the cell's size, mostly for the ions' polarisation beyond it. The motion and its forces are only those within the cell. By the forces that set off that motion, the phonons' mean energy is 80 meV, and so the Huang–Rhys factor is 14. That makes the band 0.71 eV wide at half its height in the cold, and 0.74 eV at 300 K. The two states' parabolas cross 1.1 eV up, which is the classical barrier to capture without light. Any error in HSE06's gap passes into these energies. Stiff modes rule the phonons' mean energy, so the Huang–Rhys factor is a lower bound. In our tests of an earlier version of this method in GaN, emission peaks were 0.15 to 0.9 eV too low, or 4 to 26% of its gap.", "At a charge of +4 the last hole lies on the host, is repelled by the defect, and is bound by less than the valence-band top moves from r²SCAN to HSE06, so that charge isn't counted. Whether a charge more positive than +3 is stable isn't known, since that turns on an energy that this method can't give.", "These numbers aren't settled, and are only for information. With the Fermi level at the valence-band top, the formation energy came out at 6.10 eV at a charge of +4. Counted from the valence-band top, the runs put the level (+4/+3) at 0.21 eV.", "The size correction reaches 3.1 eV in the first supercell, so the energy at a charge of +3 and +2 is less sure. HSE06 often makes so wide a gap too narrow, by a few tenths of an eV or, in the widest, by over 2 eV, so levels may lie further from one edge or both than is given, and one just inside the true gap may be missed. The edges' error also passes into the formation energies of charged states, and of those with a shallow or localised carrier.", "The chemical potentials rest on energies at 0 K in r²SCAN, by our DFT code, of the elements, the host and any competing phases, each relaxed within its symmetry and searched for lower magnetic states in small cells. Those phases were picked from lists of known and predicted crystals by earlier calculations and learned potentials' estimates, so one may have been missed. Unmeasured cells that seem to be only the host with a little of the guest weren't counted."], "on HSE06": ["Where this defect is positive, the Ar atom itself probably stays neutral, and the carriers lie mostly on the host's atoms, so those levels aren't Ar's own. It wasn't tested whether the same distortion would hold them without the Ar, and no barrier to it was calculated.", "Our DFT code then relaxed the perfect cell and eight of the defect's structures in HSE06, on the same lattice. The perfect cell's atoms moved by up to 0.01 Å, which gained 0.01 eV, and the defect's structures were given the same moves beforehand. The valence-band top and the gap of 5.23 eV are HSE06's by our DFT code for the crystal's own cell, whose atoms were relaxed likewise, but on a k-mesh and with its symmetry kept. That hardly changed the gap.", "A charge of +4 isn't counted, since in r²SCAN the last carrier at +4 lies on the host, and is repelled by the defect.", "At each structure's end our DFT code searched for a lower electronic state, with the net spin free. The atoms were held in that search, so it can miss a state that is lower only once they have moved. For the states that count it found none more than 0.03 eV lower.", "With r²SCAN, VASP also relaxed the states that are stable or nearly so in a larger supercell, of 128 atoms whose images lie 11.8 Å apart, and corrected them likewise. That changed their energies by −0.21 eV at +4, −0.15 eV at +3, −0.01 eV at +2, +0.34 eV at +1, +0.75 eV at 0, +1.37 eV at −1 and +0.69 eV at −2. HSE06 wasn't run in that cell, and its energies at those charges are given the same changes. A still larger cell might move a level by up to as much again, either way. Any other charge takes the change of the nearest one that was repeated, or of that one's earlier structure where the larger cell chose another.", "As the Fermi level rises through the gap, the defect's charge seems to go from +4 to +3, then +2, then +1, then 0. (+4/+3) isn't settled, and came out 0.10 eV above the valence-band top and 5.13 eV below the conduction-band bottom. (+3/+2) lies 1.05 eV above the valence-band top and 4.18 eV below the conduction-band bottom. (+2/+1) lies 1.53 eV above the valence-band top and 3.70 eV below the conduction-band bottom. (+1/0) lies 1.63 eV above the valence-band top and 3.60 eV below the conduction-band bottom. No negative state was found to be stable in the gap (though the crossing (0/−2) lies only 0.06 eV inside the conduction band).", "Counting from the valence-band top, the study from r²SCAN's energies, in the same gap, has (+4/+3) at 0.21 eV; (+3/+2) at 1.05 eV; (+2/+1) at 1.37 eV; (+1/0) at 1.84 eV. Not all of that study's levels are settled.", "At a charge of 0, it has 1 Al at 2.07 Å and 1 N at 2.21 Å, and one N atom has moved 1.2 Å away from it. At a charge of +1, with one unpaired electron and 55% of the atoms' spin on one N, it has 1 N at 2.06 Å and 1 Al at 2.10 Å, and one Al atom has moved 1.1 Å away from it. At a charge of +2, it has 2 Al at 2.26 to 2.40 Å, 3 N at 2.31 to 2.66 Å and 1 Ga at 2.49 Å, and one N atom has moved 1.6 Å away from it, and two N have formed a bond of 1.61 Å. At a charge of +3, with one unpaired electron and 57% of the atoms' spin on one N, it has 3 Al at 2.43 to 2.65 Å, 1 Ga at 2.49 Å and 1 N at 2.62 Å, and one N atom has moved 2.3 Å away from it, and two N have formed a bond of 1.39 Å. At a charge of +4, with two unpaired electrons and 74% of the atoms' spin on two N, it has 3 Al at 2.40 to 2.71 Å, 1 Ga at 2.54 Å and 1 N at 2.65 Å, and one N atom has moved 2.7 Å away from it, and two N have formed a bond of 1.26 Å.", "At a charge of −2 it can rearrange, but the best such structure that was found misses being stable by 0.12 eV where it comes nearest: it has 2 Al at 2.22 to 2.47 Å and 2 N at 2.40 to 2.66 Å, and one Al atom has moved 1.5 Å away from it.", "The defect's own relaxation in HSE06 gained 0.06 eV at +4, 0.03 eV at +3, 0.05 eV at +2, 0.02 eV at +1, 0.01 eV at 0, 0.02 eV at −1 and 0.02 eV at −2.", "At a charge of +1 the defect can capture an electron from the conduction-band bottom, which frees 3.60 eV. The atoms then move, by 1.9 amu^½ Å in mass-weighted distance, and give 1.25 eV to phonons, so the emission peaks at 2.35 eV. That relaxation includes its change of +0.07 eV from the first supercell to the larger one in r²SCAN, since that cell changed the two charges' energies unequally. Of the first supercell's 1.18 eV, 0.24 eV is the correction for the cell's size, mostly for the ions' polarisation beyond it. The motion and its forces are only those within the cell. By the forces that set off that motion, the phonons' mean energy is 80 meV, and so the Huang–Rhys factor is 16. That makes the band 0.75 eV wide at half its height in the cold, and 0.78 eV at 300 K. The two states' parabolas cross 1.1 eV up, which is the classical barrier to capture without light. Any error in HSE06's gap passes into these energies. Stiff modes rule the phonons' mean energy, so the Huang–Rhys factor is a lower bound. This hybrid's light, as it's calculated here, wasn't checked against measurement.", "That near the valence-band top, and at so high a charge, (+4/+3) may not lie in the gap at all, given the error of the correction for the cell's size.", "The charge +1 is stable by only 0.05 eV, which is within this method's error, so it may not be stable at all. HSE06 often makes so wide a gap too narrow, by a few tenths of an eV or, in the widest, by over 2 eV, so levels may lie further from one edge or both than is given, and one just inside the true gap may be missed.", "The search can miss holes that are trapped on separate anions, and the hybrid was given a further start for them only where its notes say so, on one choice of atoms. So a state with several holes may lie lower than any here, by some tenths of an eV or more, which would move or add levels on the valence band's side."], "on DD-RSH-CAM": ["Where this defect is positive or negative, the Ar atom itself probably stays neutral, and the carriers lie mostly on the host's atoms, so those levels aren't Ar's own. It wasn't tested whether the same distortion would hold them without the Ar, and no barrier to it was calculated.", "Our DFT code then relaxed the perfect cell and eight of the defect's structures in DD-RSH-CAM, on the same lattice. The perfect cell's atoms moved by up to 0.01 Å, which gained 0.00 eV, and the defect's structures were given the same moves beforehand. The valence-band top and the gap of 5.99 eV are DD-RSH-CAM's by our DFT code for the crystal's own cell, whose atoms were relaxed likewise, but on a k-mesh and with its symmetry kept. That hardly changed the gap. DD-RSH-CAM's share of exact exchange falls from 100% at short range to 23% at long range, which is the inverse of the crystal's electronic permittivity, and is half way between at 0.3 Å.", "A charge of +4 isn't counted, since in r²SCAN the last carrier at +4 lies on the host, and is repelled by the defect.", "At each structure's end our DFT code searched for a lower electronic state, with the net spin free. The atoms were held in that search, so it can miss a state that is lower only once they have moved. For the states that count it found none more than 0.03 eV lower.", "With r²SCAN, VASP also relaxed the states that are stable or nearly so in a larger supercell, of 128 atoms whose images lie 11.8 Å apart, and corrected them likewise. That changed their energies by −0.21 eV at +4, −0.15 eV at +3, −0.01 eV at +2, +0.34 eV at +1, +0.75 eV at 0, +1.37 eV at −1 and +0.69 eV at −2. DD-RSH-CAM wasn't run in that cell, and its energies at those charges are given the same changes. A still larger cell might move a level by up to as much again, either way. Any other charge takes the change of the nearest one that was repeated, or of that one's earlier structure where the larger cell chose another.", "As the Fermi level rises through the gap, the defect's charge seems to go from +4 to +3, then +2, then +1, then 0, then −2. (+4/+3) isn't settled, and came out 0.68 eV above the valence-band top and 5.31 eV below the conduction-band bottom. (+3/+2) lies 1.82 eV above the valence-band top and 4.17 eV below the conduction-band bottom. (+2/+1) lies 2.05 eV above the valence-band top and 3.94 eV below the conduction-band bottom. (+1/0) lies 2.25 eV above the valence-band top and 3.74 eV below the conduction-band bottom. (0/−2) lies 5.91 eV above the valence-band top and 0.08 eV below the conduction-band bottom. It takes more than one electron at once (negative U), and there the charge −1 lies 0.60 eV higher.", "Counting from the valence-band top, the study from r²SCAN's energies, in HSE06's gap of 5.2 eV, has (+4/+3) at 0.21 eV; (+3/+2) at 1.05 eV; (+2/+1) at 1.37 eV; (+1/0) at 1.84 eV. That puts (+4/+3) 5.02 eV, (+3/+2) 4.18 eV, (+2/+1) 3.86 eV and (+1/0) 3.39 eV below HSE06's conduction-band bottom. Not all of that study's levels are settled.", "At a charge of 0, it has 1 Al at 2.07 Å and 1 N at 2.21 Å, and one N atom has moved 1.2 Å away from it. At a charge of +1, with one unpaired electron and 59% of the atoms' spin on one N, it has 1 N at 2.05 Å and 1 Al at 2.09 Å, and one Al atom has moved 1.1 Å away from it. At a charge of +2, it has 2 Al at 2.28 to 2.40 Å, 3 N at 2.32 to 2.67 Å and 1 Ga at 2.48 Å, and one N atom has moved 1.6 Å away from it, and two N have formed a bond of 1.60 Å. At a charge of −2, it has 2 Al at 2.22 to 2.47 Å and 2 N at 2.40 to 2.66 Å, and one Al atom has moved 1.5 Å away from it. At a charge of +3, with one unpaired electron and 60% of the atoms' spin on one N, it has 3 Al at 2.43 to 2.66 Å, 1 Ga at 2.50 Å and 1 N at 2.62 Å, and one N atom has moved 2.3 Å away from it, and two N have formed a bond of 1.38 Å.", "The defect's own relaxation in DD-RSH-CAM gained 0.09 eV at +4, 0.04 eV at +3, 0.07 eV at +2, 0.03 eV at +1, 0.02 eV at 0, 0.02 eV at −1 and 0.03 eV at −2.", "At a charge of +1 the defect can capture an electron from the conduction-band bottom, which frees 3.74 eV. The atoms then move, by 2.0 amu^½ Å in mass-weighted distance, and give 1.37 eV to phonons, so the emission peaks at 2.37 eV. That relaxation includes its change of +0.07 eV from the first supercell to the larger one in r²SCAN, since that cell changed the two charges' energies unequally. Of the first supercell's 1.30 eV, 0.24 eV is the correction for the cell's size, mostly for the ions' polarisation beyond it. The motion and its forces are only those within the cell. By the forces that set off that motion, the phonons' mean energy is 80 meV, and so the Huang–Rhys factor is 17. That makes the band 0.78 eV wide at half its height in the cold, and 0.82 eV at 300 K. The two states' parabolas cross 1.0 eV up, which is the classical barrier to capture without light. Any error in DD-RSH-CAM's gap passes into these energies. Stiff modes rule the phonons' mean energy, so the Huang–Rhys factor is a lower bound. This hybrid's light, as it's calculated here, wasn't checked against measurement.", "That near the conduction-band bottom, and at so high a charge, (0/−2) may not lie in the gap at all, given the error of the correction for the cell's size.", "The charges +2 and +1 are stable by 0.11 eV at most, which is within this method's error, so they may not all be stable.", "The search can miss holes that are trapped on separate anions, and the hybrid was given a further start for them only where its notes say so, on one choice of atoms. So a state with several holes may lie lower than any here, by some tenths of an eV or more, which would move or add levels on the valence band's side."]}, "run_times": ["HSE06 single point, with a search for lower states, in our DFT code, 2 runs (64 to 65 atoms): 99 to 146 s each on 8 vCPUs (AMD EPYC, Intel Xeon).", "HSE06 relaxation, with a search for lower states, in our DFT code, 10 runs (64 to 65 atoms): 53 to 446 s each on 8 vCPUs (AMD EPYC, Intel Xeon).", "HSE06 band edges of the host in our DFT code (16 atoms): 16 s on 16 vCPUs (AMD EPYC).", "HSE06 relaxation of the host's own cell in our DFT code (16 atoms): 155 s on 8 vCPUs (Intel Xeon).", "HSE06 band edges of the host in our DFT code (16 atoms): 84 s on 8 vCPUs (Intel Xeon).", "DD-RSH-CAM single point, with a search for lower states, in our DFT code, 2 runs (64 to 65 atoms): 124 to 256 s each on 8 vCPUs (AMD EPYC, Intel Xeon).", "DD-RSH-CAM relaxation, with a search for lower states, in our DFT code, 10 runs (64 to 65 atoms): 70 to 1,790 s each on 8 vCPUs (AMD EPYC, Intel Xeon).", "DD-RSH-CAM band edges of the host in our DFT code (16 atoms): 28 s on 16 vCPUs (AMD EPYC).", "DD-RSH-CAM relaxation of the host's own cell in our DFT code (16 atoms): 94 s on 8 vCPUs (AMD EPYC).", "DD-RSH-CAM band edges of the host in our DFT code (16 atoms): 79 s on 8 vCPUs (AMD EPYC).", "HSE06 single point of a reference in our DFT code (1 atoms): 11 s on 8 vCPUs (AMD EPYC).", "r²SCAN single point, with a search for lower states, in our DFT code, 6 runs (64 to 65 atoms): 20 to 83 s each on 8 vCPUs (AMD EPYC, Intel Xeon).", "r²SCAN single point of a reference in our DFT code (1 atoms): 6 s on 8 vCPUs (AMD EPYC).", "G₀W₀ of the host in our DFT code (16 atoms): 24 s on 16 vCPUs (AMD EPYC).", "G₀W₀ of a doped supercell in our DFT code, 2 runs (65 atoms): 40 to 83 s each on 16 vCPUs (Intel Xeon)."]}